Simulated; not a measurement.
{"formula": "SrMnGe", "space_group": "P4/nmm", "property": "core-level shift in X-ray photoemission", "of": {"line": "Sr 3d", "reference": "strontium, in space group 225"}, "method": {"name": "r²SCAN without spin–orbit coupling, with a core electron taken out of one atom in a supercell of 96 atoms, and the valence electrons relaxed (ΔSCF). Our own script subtracts the reference crystal's result", "program": "VASP 6.6.1", "known_error": "Our only tests on magnets were ten lines of Fe, Co, Ni, NiO, Co₃Sn₂S₂, CuBi₂O₄ and VN (to which r²SCAN gives moments), of which divalent Cu's lay 1.5 eV below the measured one, and the others from 0.7 below to 0.4 above, while in ionic oxides without moments most lines were about 1 eV too high."}, "notes": ["Counted from the valence band's top, as the known error's measurements of such crystals are too, a shift tells as much of that top as of the atom's charge. Counted from the Fermi level, as most spectra are, the line would lie higher by up to that top's real distance from the conduction band. The top is r²SCAN's, whose error differs between kinds of state, so a small shift between two crystals with unlike tops may be the functional's.", "A positive shift is a higher binding energy than the reference's. The initial-state part is from the level's depth in the ground state, and the screening part is positive where the hole is screened less well than in the reference. Satellites, vibrations and surfaces are left out.", "The level's depth is from the crystal's own cell, and the screening part from two runs of the supercell with the same settings, with the hole and without. There the hole's atom is a species of its own, and the others may have softer PAW files.", "The reference was calculated at its measured structure.", "The remaining notes are on the crystal's structure and ground state.", "r²SCAN can choose the wrong magnetic order, or give one to a crystal that really has none."], "caution": "Some of these results are doubtful; see the notes after them.", "values": {"binding_energy_from_the_valence_band_top_eV": 133.37, "binding_energy_shift_eV": -0.83, "initial_state_part_eV": -1.04, "screening_part_eV": 0.21, "counted_from": "the valence band's top", "reference_counted_from": "the Fermi level"}, "structure": {"origin_choice": 2, "cell": {"a": 4.398, "c": 7.476}, "sites": [["Sr", "2c", 0.25, 0.25, 0.3294], ["Mn", "2a", 0.75, 0.25, 0], ["Ge", "2c", 0.25, 0.25, 0.7983]], "relaxed_in": "r²SCAN", "starting_structure": "a calculated one from the Materials Project"}, "ground_state": {"method": "r²SCAN", "program": "our DFT code", "energy_above_hull_meV_per_atom": 0, "magnetic_order": "antiferromagnetic"}, "notes_on_the_results": {"notes": ["The spins were started in the crystal's antiferromagnetic order. The reference, strontium, is calculated with no moments allowed, so any shift includes what the moments themselves do.", "The permittivity couldn't be calculated, so the supercell is left charged, with no correction for that. The energies may be too low by 0.1 to 0.3 eV.", "The remaining notes are on the crystal's structure and ground state.", "Calculated moments can open a gap as narrow as this crystal's in one that is really a metal, as r²SCAN's do in TaSe₂, though a real gap may also be wider."]}, "run_times": {"this_property": ["Our DFT code, PBEsol+U DFPT permittivity and Born charges with their ground state, stopped by an error (12 atoms, 128 k-points, spin-polarised): 19 s on 16 vCPUs (AMD EPYC).", "Its runs, timed or not, include those on its reference."]}}